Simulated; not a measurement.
{"formula": "CaH2", "space_group": "Pnma", "property": "relaxed structure and ground state", "method": {"name": "r²SCAN", "program": "VASP 6.6.1", "in_general": "The crystal is relaxed with density functional theory in VASP, a plane-wave PAW code, using r²SCAN, a meta-GGA functional, with spin. DFT starts from a learned potential's guess (PET-MAD or PET-OMat) where that lies near the starting structure, and from the starting structure too where the guess goes far. A few collinear magnetic orders are tried wherever a moment survives, and the relaxation keeps the starting symmetry unless such an order lowers it. All this is at 0 K, for perfectly ordered crystals, without zero-point energy, spin–orbit coupling, a Hubbard U or long-range dispersion forces. VASP gives the energies, forces and stresses, and our own optimiser moves the atoms and the cell, with the stress corrected for the finite cutoff."}, "values": {"volume_Å3_per_atom": 11.77, "density_g_per_cm3": 1.98, "formation_energy_eV_per_atom": -0.676, "cohesive_energy_eV_per_atom": 2.93, "band_gap_eV": 3.5, "least_direct_gap_eV": 4.22, "magnetic_order": "none"}, "structure": {"cell": {"a": 5.882, "b": 3.554, "c": 6.759}, "sites": [["Ca", "4c", 0.2392, 0.25, 0.1109], ["H", "4c", 0.3554, 0.25, 0.4276], ["H", "4c", 0.4738, 0.25, 0.8237]], "relaxed_in": "r²SCAN", "starting_structure": "a measured one from the Crystallography Open Database", "before_relaxation": {"space_group": "Pnma", "cell": {"a": 5.97, "b": 3.602, "c": 6.834}, "sites": [["Ca", "4c", 0.2396, 0.25, 0.1099], ["H", "4c", 0.362, 0.25, 0.428], ["H", "4c", 0.471, 0.25, 0.828]]}}, "measured": ["Measured at 150 K: a = 5.970 Å, b = 3.602 Å and c = 6.834 Å (Lang et al., Journal of the American Chemical Society, 2010; COD 4103660). The relaxed volume is 3.9% smaller. In the measured cell, the relaxed fractional coordinates put every atom within 0.04 Å of its measured place."], "notes_on_the_results": {"notes": ["Relaxed CaH₂: space group Pnma, 12 atoms in the primitive cell, 11.77 Å³ per atom, 1.98 g/cm³", "Neighbours: Ca has 9 H at 2.24 to 2.61 Å. H1 has 4 Ca (2 at 2.24, 1 at 2.25 and 1 at 2.27 Å). H2 has 5 Ca (1 at 2.38, 2 at 2.49 and 2 at 2.61 Å). The shortest Ca–Ca distance is 3.49 Å.", "Formation energy: −0.676 eV per atom, from fcc Ca (space group Fm-3m) and H₂ molecules.", "Cohesive energy: 2.93 eV per atom, from free atoms. The elements' own are Ca 2.09, H 2.33.", "Magnetism: no moments survive from a start with parallel spins.", "Band gap (r²SCAN): 3.50 eV, indirect, from a point near k = (0.33, 0, 0) to a point near k = (0.43, 0.38, 0). The least direct gap is 4.22 eV, at a point near k = (0.21, 0, 0.32). Here k is in the reciprocal axes of the conventional cell."]}, "run_times": {"this_calculation": ["VASP, r²SCAN single point, 2 runs (12 atoms): 57 s (45 k-points, spin-polarised, light settings) and 65 s (144 k-points) on 4 vCPUs (AMD EPYC).", "The learned potential PET-OMat, finite-difference Hessian to precondition DFT's relaxation (12 atoms): 12 s on 4 vCPUs (AMD EPYC).", "VASP, r²SCAN relaxation (12 atoms, 45 k-points, 3 steps): 2.0 min on 4 vCPUs (AMD EPYC).", "VASP, r²SCAN single point with band energies (12 atoms, 60 k-points, bands at 140 k-points): 3.9 min on 4 vCPUs (AMD EPYC).", "Together these used 33 vCPU-minutes."]}}